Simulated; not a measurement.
{"molecule": "N2H2", "what": "How diazene ionises, takes up an electron and breaks into ions, in the gas", "formula": "H2N2", "smiles": "N=N", "about": "Each species is calculated as one molecule in vacuum, in its lowest form found. Molecules are chosen to fill series, and some have never been made.", "series": ["The ions of N2Hₙ, in the gas", "The ions of the imines X=NH, in the gas", "Ions by the loss of H from N2Hₙ, in the gas", "Ions by the loss of H from the imines X=NH, in the gas", "Ions by the loss of NH from the imines X=NH, in the gas", "Ions by the loss of all but NH from the imines X=NH, in the gas"], "method": {"program": "PySCF 2.15.1, with density fitting. Our own code converges most of its orbitals, by direct minimisation, moves the atoms, and does some of its sums in a faster order.", "structures": "Relaxed in ωB97X-D3(BJ) and def2-TZVP (def2-SVP on C and H past 12 atoms), with core potentials beyond Kr, and with diffuse s and p functions for an anion. Differences of its forces gave the harmonic vibrations. Hirshfeld's charges and spins rest on spherical, spin-restricted Hartree–Fock atoms in their ground configurations, with fractional fillings.", "search": "A neutral's shapes, conformers and spins were searched with the learned potential OrbMol-v2, and then with DFT. Each ion was relaxed in its likely spins, first in def2-SVP, from the neutral's structure, from forms that the potential proposed and, with up to 8 atoms, from stretched and bent ones. It's the lowest form that any start reached, even if its bonds changed. Other isomers weren't searched for, and may lie lower.", "energies": "Differences of single points on those structures, with all electrons and scalar relativity (X2C), in x2c-TZVPPall with diffuse s, p and d functions (on H, x2c-TZVPall with a diffuse s). Each electronic state is the lowest found in ωB97X-D3(BJ), and the other methods start from it. Open shells are unrestricted, and so is a singlet where that was found to lower it. The main method is ωB97M-V, whose VV10 term is added after convergence, and B2GP-PLYP is a double hybrid. Each species has the spin that is lowest in ωB97M-V, unless all three other functionals put another lower. PBE0, and r²SCAN more so, tend to spread a hole or an extra electron too widely, which makes such ions too stable. An anion counts only if it holds its electron, in ωB97M-V and at its own structure, since the energy of one that doesn't depends on the basis.", "CCSD(T)": "On BHandHLYP's determinant of the same state, in x2c-QZVPPall with diffuse s to f functions (on H, x2c-TZVPPall with diffuse s and p). The empty orbitals are cut to the natural ones with fillings over about 10⁻⁴, and MP2 adds the rest. The valence is correlated, with the outer core of groups 1 to 12 and the filled d shell of groups 13 and 14. It isn't extrapolated to a complete basis.", "shared_terms": "Every method's value includes the same spin–orbit shift, from two-component X2C with Boettger's screening, in a split-valence basis, with 30% exact and 70% non-collinear Slater exchange, whose spin part is scaled where a transition metal's spin would otherwise change. In tests that scaling itself lowered a state by up to 0.14 eV (2% of an ionisation energy), and which states had it isn't recorded. The shift can also miss much of a degenerate level's lowering, which matters most in small radicals of heavy metals. Adiabatic values and thresholds are for 0 K, with the same unscaled zero-point energies. Vertical ones have none. An affinity is positive where the anion lies below the neutral."}, "checks_against_measurements": ["On 58 measured vertical ionisation energies of main-group molecules (all closed-shell, and mostly halides, hydrides and organics), ωB97M-V is off by a mean of 0.14 eV (1.3%), which passes the limit of 3% that was set beforehand, as do its trends. Its mean signed error is -0.7%, and its largest is 0.64 eV. Its differences between related molecules are 8% off, and 123 of the 123 that are clearly not zero have the right sign. The other methods' mean errors are PBE0-D3(BJ) 2.6% on 58, r²SCAN-D4 3.9% on 58, B2GP-PLYP-D3(BJ) 1.5% on 58, CCSD(T) 0.8% on 57.", "On 34 measured adiabatic ionisation energies of main-group molecules (mostly small hydrides, halides and alkyls, and none of Ga, In, Sn or Zn), ωB97M-V is off by a mean of 0.16 eV (1.6%), which passes the limit of 3% that was set beforehand, as do its trends. Its mean signed error is -1.5%, and its largest is 0.49 eV. Its differences between related molecules are 6% off, and 62 of the 63 that are clearly not zero have the right sign. The other methods' mean errors are PBE0-D3(BJ) 2.0% on 52, r²SCAN-D4 2.6% on 52, B2GP-PLYP-D3(BJ) 1.4% on 52, CCSD(T) 0.7% on 52. Cases that ωB97M-V was probably fitted to don't count for it.", "On 16 measured thresholds of dissociative ionisation (of halomethanes, three hydrides and three carbonyls), ωB97M-V is off by a mean of 0.25 eV (2.1%), which passes the limit of 3% that was set beforehand, as do its trends. Its mean signed error is -2.1%, and its largest is 0.86 eV. Its differences between related molecules are 8% off, and 20 of the 21 that are clearly not zero have the right sign. The other methods' mean errors are PBE0-D3(BJ) 0.8% on 16, r²SCAN-D4 2.1% on 16, B2GP-PLYP-D3(BJ) 4.0% on 16, CCSD(T) 1.0% on 14.", "Vertical affinities and the other thresholds have no check of their own."], "check_of_the_search": "120 of these molecules, of up to 25 atoms, were drawn at random and calculated again from other starts, with twice the search. Of 63 main-group ones, 59 kept their ionisation energies and adiabatic affinity within 0.05 eV (about 0.5% of an ionisation energy), and in 1 a value changed by over 0.2 eV or only one search found the ion. Of 57 with a transition metal, 54 kept their ionisation energies and adiabatic affinity within 0.05 eV (about 0.5% of an ionisation energy), and in none a value changed by over 0.2 eV or only one search found the ion.", "check_in_a_second_code": "Psi4 1.11 repeated ωB97M-V's single points for 56 small molecules drawn at random, from its own first guess and with no search for the electronic state. Of 99 adiabatic ionisation energies and affinities, 88 agree within 0.02 eV (about 0.2% of an ionisation energy, or 1% of an affinity), and 9 differ by over 0.1 eV. In 8 of those Psi4's total energies are the higher, as they would be if it stopped in a higher state. The median difference is 0.3 meV. ", "doubts": ["Some of these results are doubtful; see the notes after them."], "ionisation": {"vertical_ionisation_energy": {"eV": {"ωB97M-V": 10.24, "PBE0-D3(BJ)": 10.13, "r²SCAN-D4": 9.99, "B2GP-PLYP-D3(BJ)": 10.05, "CCSD(T)": 10.15}, "agreement": "They agree on its sign, and span 0.25 eV (2% of ωB97M-V's).", "of_which_eV": {"spin–orbit": 0.0}}, "adiabatic_ionisation_energy": {"eV": {"ωB97M-V": 9.53, "PBE0-D3(BJ)": 9.4, "r²SCAN-D4": 9.32, "B2GP-PLYP-D3(BJ)": 9.41, "CCSD(T)": 9.57}, "agreement": "They agree on its sign, and span 0.25 eV (3% of ωB97M-V's).", "of_which_eV": {"zero-point": -0.06, "spin–orbit": 0.0}}, "the_ion's_relaxation_from_the_neutral's_structure_in_ωB97M-V_eV": -0.66, "the_orbital_that_is_emptied_in_ωB97M-V": {"percent_on": {"N 2p": 74, "N 2s": 16, "H 1s": 6}, "rms_radius_Å": 1.3, "without_that_electron_it_is_a": "doublet"}}, "attachment": {"notes": ["At the neutral's structure, N2H2⁻ isn't bound in these calculations, so no vertical affinity is given.", "No form of N2H2⁻ was found that holds its electron and lies less than 1 eV above N2H2, in ωB97X-D3(BJ) and without zero-point energy."]}, "breaking": {"a_threshold_is": "The least energy that an electron has to bring, for two parts at rest in their lowest forms. An ion can appear later than that, since no barrier or rate of breaking is calculated, and attachment happens only at the molecule's resonances, which aren't calculated either. A negative threshold means that the step gives out energy. To break a bond into neutrals or an ion pair, an electron usually has to excite the molecule first, which can take several eV more than the energy given. Only the breaks that are listed were calculated, and another, such as one within a ligand or the loss of H2 or HX, may need less.", "breaks": [{"parts": [{"species": "N2H", "name": "diazenyl radical", "spins": {"N2H": "doublet", "N2H⁺": "singlet", "N2H⁻": "singlet"}, "in_ωB97M-V_eV": {"adiabatic ionisation energy": 8.27, "adiabatic electron affinity, to N2H⁻ (as loosely held pieces)": 1.1}, "notes": ["N2H⁻ has 1 stretched or broken N–H bond (4.11 Å). Without the long bond, its pieces are N2 (Hirshfeld charge -0.10) and H (Hirshfeld charge -0.90).", "In the search's def2-SVP, the lowest form with the neutral's bonds is a singlet 0.4 eV higher, which may not be a minimum."]}, {"species": "H", "name": "hydrogen atom", "spins": {"H": "doublet", "H⁺": "singlet", "H⁻": "singlet"}, "in_ωB97M-V_eV": {"adiabatic ionisation energy": 13.45, "adiabatic electron affinity": 0.76}}], "thresholds": [{"bond dissociation energy at 0 K": "N2H2 → N2H + H", "eV": {"ωB97M-V": 2.64, "PBE0-D3(BJ)": 2.5, "r²SCAN-D4": 2.43, "B2GP-PLYP-D3(BJ)": 2.53, "CCSD(T)": 2.67}, "agreement": "They agree on its sign, and span 0.24 eV (9% of ωB97M-V's).", "of_which_eV": {"zero-point": -0.41, "spin–orbit": 0.0}}, {"dissociative ionisation": "e⁻ + N2H2 → N2H⁺ + H + 2 e⁻", "eV": {"ωB97M-V": 10.91, "PBE0-D3(BJ)": 10.99, "r²SCAN-D4": 10.96, "B2GP-PLYP-D3(BJ)": 10.75, "CCSD(T)": 10.84}, "agreement": "They agree on its sign, and span 0.24 eV (2% of ωB97M-V's).", "of_which_eV": {"zero-point": -0.33, "spin–orbit": 0.0}, "dissociation_energy_of_N2H2⁺_into_these_in_ωB97M-V_eV": 1.38}, {"dissociative ionisation": "e⁻ + N2H2 → N2H + H⁺ + 2 e⁻", "eV": {"ωB97M-V": 16.09, "PBE0-D3(BJ)": 16.14, "r²SCAN-D4": 16.04, "B2GP-PLYP-D3(BJ)": 16.1, "CCSD(T)": 16.27}, "agreement": "They agree on its sign, and span 0.23 eV (1% of ωB97M-V's).", "of_which_eV": {"zero-point": -0.41, "spin–orbit": 0.0}, "dissociation_energy_of_N2H2⁺_into_these_in_ωB97M-V_eV": 6.56}, {"dissociative attachment": "e⁻ + N2H2 → N2H⁻ (as loosely held pieces) + H", "eV": {"ωB97M-V": 1.53, "PBE0-D3(BJ)": 1.78, "r²SCAN-D4": 1.67, "B2GP-PLYP-D3(BJ)": 1.57, "CCSD(T)": 1.49}, "agreement": "They agree on its sign, and span 0.29 eV (19% of ωB97M-V's).", "of_which_eV": {"zero-point": -0.62, "spin–orbit": 0.0}}, {"dissociative attachment": "e⁻ + N2H2 → N2H + H⁻", "eV": {"ωB97M-V": 1.87, "PBE0-D3(BJ)": 1.92, "r²SCAN-D4": 1.75, "B2GP-PLYP-D3(BJ)": 2.02, "CCSD(T)": 1.95}, "agreement": "They agree on its sign, and span 0.27 eV (14% of ωB97M-V's).", "of_which_eV": {"zero-point": -0.41, "spin–orbit": 0.0}}, {"ion pair": "e⁻ + N2H2 → N2H⁺ + H⁻ + e⁻", "eV": {"ωB97M-V": 10.14, "PBE0-D3(BJ)": 10.4, "r²SCAN-D4": 10.28, "B2GP-PLYP-D3(BJ)": 10.24, "CCSD(T)": 10.12}, "agreement": "They agree on its sign, and span 0.28 eV (3% of ωB97M-V's).", "of_which_eV": {"zero-point": -0.33, "spin–orbit": 0.0}}]}, {"parts": [{"species": "NH", "name": "imidogen", "spins": {"NH": "triplet", "NH⁺": "doublet", "NH⁻": "doublet"}, "in_ωB97M-V_eV": {"adiabatic ionisation energy": 13.44, "adiabatic electron affinity": 0.31}}], "thresholds": [{"bond dissociation energy at 0 K": "N2H2 → NH + NH", "eV": {"ωB97M-V": 5.24, "PBE0-D3(BJ)": 5.07, "r²SCAN-D4": 4.91, "B2GP-PLYP-D3(BJ)": 5.04, "CCSD(T)": 5.17}, "agreement": "They agree on its sign, and span 0.33 eV (6% of ωB97M-V's).", "of_which_eV": {"zero-point": -0.38, "spin–orbit": 0.0}}, {"dissociative ionisation": "e⁻ + N2H2 → NH⁺ + NH + 2 e⁻", "eV": {"ωB97M-V": 18.68, "PBE0-D3(BJ)": 18.77, "r²SCAN-D4": 18.54, "B2GP-PLYP-D3(BJ)": 18.56, "CCSD(T)": 18.66}, "agreement": "They agree on its sign, and span 0.23 eV (1% of ωB97M-V's).", "of_which_eV": {"zero-point": -0.39, "spin–orbit": 0.0}, "dissociation_energy_of_N2H2⁺_into_these_in_ωB97M-V_eV": 9.16}, {"dissociative attachment": "e⁻ + N2H2 → NH⁻ + NH", "eV": {"ωB97M-V": 4.93, "PBE0-D3(BJ)": 4.84, "r²SCAN-D4": 4.61, "B2GP-PLYP-D3(BJ)": 4.8, "CCSD(T)": 4.86}, "agreement": "They agree on its sign, and span 0.32 eV (6% of ωB97M-V's).", "of_which_eV": {"zero-point": -0.38, "spin–orbit": 0.0}}, {"ion pair": "e⁻ + N2H2 → NH⁺ + NH⁻ + e⁻", "eV": {"ωB97M-V": 18.38, "PBE0-D3(BJ)": 18.54, "r²SCAN-D4": 18.24, "B2GP-PLYP-D3(BJ)": 18.32, "CCSD(T)": 18.35}, "agreement": "They agree on its sign, and span 0.30 eV (2% of ωB97M-V's).", "of_which_eV": {"zero-point": -0.4, "spin–orbit": 0.0}}]}], "notes": ["In ωB97M-V the lowest dissociative ionisation here is e⁻ + N2H2 → N2H⁺ + H + 2 e⁻, at 10.91 eV. It's the lowest in the other methods too.", "In ωB97M-V the lowest dissociative attachment here is e⁻ + N2H2 → N2H⁻ (as loosely held pieces) + H, at 1.53 eV. It's the lowest in the other methods too.", "Of the thresholds given, the lowest whose ion keeps its own bonds is e⁻ + N2H2 → N2H + H⁻, at 1.87 eV."]}, "structures": [{"species": "N2H2", "spin": "singlet", "starts_relaxed": {"by the learned potential": 24, "by DFT": 3}, "in_ωB97X-D3(BJ)": {"parts": [{"part": "NH", "count": 1, "distances_Å": {"N–H": 1.032}, "Hirshfeld_charge_e": 0.0}, {"part": "NH", "count": 1, "distances_Å": {"N–N": 1.233, "N–H": 1.032}, "Hirshfeld_charge_e": 0.0}], "zero_point_energy_eV": 0.784, "harmonic_wavenumbers_cm⁻¹": "1358 1363 1614 1706 3292 3319", "atoms_Å": "N 0.000 0.000 0.000; N 0.911 -0.488 0.673; H -0.886 -0.338 0.408; H 1.797 -0.150 0.265"}}, {"species": "N2H2⁺", "spin": "doublet", "⟨S²⟩_in_ωB97M-V": 0.75, "starts_relaxed": {"by the learned potential": 20, "by DFT": 6}, "in_ωB97X-D3(BJ)": {"parts": [{"part": "NH", "count": 1, "distances_Å": {"N–H": 1.044}, "Hirshfeld_charge_e": 0.5, "Hirshfeld_spin": 0.5}, {"part": "NH", "count": 1, "distances_Å": {"N–N": 1.155, "N–H": 1.044}, "Hirshfeld_charge_e": 0.5, "Hirshfeld_spin": 0.5}], "zero_point_energy_eV": 0.723, "harmonic_wavenumbers_cm⁻¹": "899 1013 1212 2049 3236 3253", "atoms_Å": "N 0.000 0.000 0.000; N 1.017 -0.387 0.385; H -0.932 -0.368 0.291; H 1.950 -0.019 0.094"}}], "notes_on_the_results": {"doubts": ["The methods disagree on the spin of NH⁺: the quartet is lower in PBE0-D3(BJ) and r²SCAN-D4, by up to 0.21 eV. The relaxed NH⁺ is taken as the doublet in every method.", "In the reference determinant of CCSD(T), NH⁺ is a mixture of spins (⟨S²⟩ is 1.07, against 0.75 for a pure doublet), which makes CCSD(T) less sure."]}, "run_times": ["search over shapes, conformers and spins, with the learned potential OrbMol-v2, 3 runs (2 to 4 atoms): 11 to 18 s each on 4 vCPUs (AMD EPYC).", "ωB97X-D3(BJ) relaxations of a neutral species, with its vibrations, and its single points in four functionals and with spin–orbit coupling, and its ions at that structure, its Hartree–Fock orbitals and its dipole in small fields, in PySCF, 4 runs (1 to 4 atoms): 6 to 46 s each on 4 vCPUs (AMD EPYC).", "CCSD(T) in a quadruple-zeta basis, in PySCF, 11 runs (1 to 4 atoms): 4 to 19 s each on 4 vCPUs (AMD EPYC).", "search over the ions' shapes, conformers and spins, with the learned potential OrbMol-v2, 2 runs (3 to 4 atoms): 20 to 23 s each on 4 vCPUs (AMD EPYC).", "ωB97X-D3(BJ) relaxations of a cation, with its vibrations, and its single points in four functionals and with spin–orbit coupling, in PySCF, 4 runs (1 to 4 atoms): 4 to 48 s each on 4 vCPUs (AMD EPYC).", "ωB97X-D3(BJ) relaxations of an anion, in PySCF (4 atoms): 30 s on 4 vCPUs (AMD EPYC).", "ωB97X-D3(BJ) relaxations of an anion, with its vibrations, and its single points in four functionals and with spin–orbit coupling, in PySCF, 3 runs (1 to 3 atoms): 4 to 90 s each on 4 vCPUs (AMD EPYC)."]}